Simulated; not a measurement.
{"formula": "ScGa3N4", "space_group": "Cm", "property": "doping limits", "method": {"name": "r²SCAN supercells of the charged native defects, at one k-point, corrected for their size, and set against HSE06's band edges, with the energies of some that come near setting a limit from a larger supercell of 144 atoms", "program": "VASP 6.6.1, with our DFT code for the band edges and the permittivity, and pydefect 0.10.1 for the correction", "known_error": "Where two crystals' limits differed by 0.75 eV or more, the one with the lower value had reached the higher measured carrier density in 26 of 26 p-type pairs, mostly against three oxides, and 36 of 47 n-type ones, and in wide gaps the limits can be too hopeful by 0.7 eV or more."}, "notes": ["The limits are from vacancies of Sc, Ga and N; interstitial Sc, Ga and N; the antisites N on Sc, N on Ga, Sc on N, Ga on N and Ga on Sc. Of the sites of N, only three were calculated. Net charges are in brackets, with any spin. With its electrons paired, each is taken at its usual charges, or, if it has none, at growing charges of both signs, up to one that is too great for it, and beyond 4 only as far as its ions' full charges lead. Unpaired electrons are tried where one of those states has a level for them. A listed state needn't be the defect's stable one anywhere in the gap, and at a high charge may include carriers that the host traps beside it. The supercell has 72 atoms, and its images lie 9.8 Å apart. There, at one mean-value k-point, away from Γ, VASP relaxed 249 defect structures with PBEsol, and then, with r²SCAN, each defect's best at each charge that it held. A relaxation stops, often at its first step in the second functional, once it is predicted to gain under 4 meV more in the first or 8 meV in the second, and that gain is counted. One that runs out of steps may have up to 50 meV left. The size correction (after Kumagai and Oba) uses a static permittivity of 10.5 to 11.8 by axis.", "A limit is the Fermi level at which the first of these native defects costs nothing, and says nothing of whether a dopant dissolves or is shallow.", "The remaining notes are on the crystal's structure and ground state.", "The gap in r²SCAN is typically 20 to 30% too narrow, by our tests."], "caution": "Some of these results are doubtful; see the notes after them.", "structure": {"cell": {"a": 11.922, "b": 3.263, "c": 5.664, "beta": 118.33}, "sites": [["Sc", "2a", 0, 0, 0], ["Ga", "2a", 0.2433, 0, 0.9038], ["Ga", "2a", 0.4974, 0, 0.4916], ["Ga", "2a", 0.7493, 0, 0.4161], ["N", "2a", 0.057, 0, 0.7067], ["N", "2a", 0.3067, 0, 0.3015], ["N", "2a", 0.5645, 0, 0.242], ["N", "2a", 0.8014, 0, 0.8011]], "relaxed_in": "r²SCAN", "starting_structure": "an ordered model of a disordered alloy, made by putting other elements into a structure from the Materials Project or the Crystallography Open Database and relaxing it with the learned potential PET-OMat"}, "values": {"host_band_gap_eV": 3.39, "p_type_limit_above_valence_band_eV": 0.87, "n_type_limit_below_conduction_band_eV": -0.89, "growth_for_these_limits": "the best for each doping"}, "ground_state": {"method": "r²SCAN", "program": "our DFT code", "energy_above_hull_meV_per_atom": 135, "magnetic_order": "none"}, "notes_on_the_results": {"notes": ["Aligned by the mean electrostatic potential, HSE06's valence-band top lies 0.54 eV below r²SCAN's, and its conduction-band bottom 0.28 eV above r²SCAN's, whose gap is 2.57 eV with the supercell's settings. The chemical potentials are bounded by the crystal's competing phases, calculated in our DFT code with r²SCAN at 0 K, and by N₂ at 1000 K and 1 bar, with free energies from CODATA and the NIST-JANAF tables. Any lower form of its own formula is ignored. These energies put the crystal 135 meV per atom above its competing phases of other formulas, so it is taken as level with them, which narrows the chemical potentials' range or fixes them. No growth is in equilibrium with so unstable a crystal. Its own atoms' chemical potentials are on average 0.14 eV higher than those that are used, and one element's may be many times that, which could shift a limit either way.", "With r²SCAN, VASP also relaxed the defects that come within 0.2 eV of setting a limit in a larger supercell, of 144 atoms whose images lie 12.4 Å apart, and corrected them likewise. That changed their energies by −0.12 eV for the N vacancy (3+), −0.05 eV for the Sc vacancy (3−), −0.15 eV for the Ga vacancy (3−) and −0.14 eV for the N vacancy (3−). The results include those changes, while the structures and the other defects' energies are the first cell's. The first cell alone gave a p-type limit of 0.84 eV and an n-type limit of −0.91 eV. In our tests, doubling the cell once more moved such defects' pinning levels by 0.03 eV on average, either way, and by 0.16 at most.", "p-type limit: 0.87 eV, counted from the valence-band top into the gap. With the Fermi level there, the N vacancy (3+) costs nothing. This is with chemical potentials, counted from the elements at 0 K, of −3.33 eV for Sc, −0.28 eV for Ga and −1.03 eV for N, in equilibrium with N₂ gas at 1000 K and 1 bar, solid GaN from the Materials Project and solid ScN from the Materials Project.", "In that growth, with the Fermi level at the valence-band top, the formation energies, in the order in which the donors would pin it, are −2.62 eV for the N vacancy (3+), −1.17 eV for the N vacancy (2+, spin 1/2), −2.00 eV for Ga on N (4+), −1.24 eV for interstitial Ga (3+), −0.34 eV for the N vacancy (+), −1.61 eV for Ga on N (5+, spin 1/2), −0.88 eV for interstitial Sc (3+), −1.01 eV for Sc on N (4+), −1.23 eV for Sc on N (5+, spin 1/2), −1.30 eV for Sc on N (6+), −1.05 eV for Ga on N (6+), −0.49 eV for Ga on N (3+, spin 1/2), 0.28 eV for Sc on N (3+, spin 1/2), 0.95 eV for Ga on N (2+), 1.12 eV for interstitial Ga (2+, spin 1/2), 1.69 eV for interstitial N (3+), 1.77 eV for interstitial Sc (2+, spin 1/2), 1.93 eV for interstitial N (2+, spin 1/2), 2.26 eV for Sc on N (2+), 3.68 eV for N on Ga (3+, spin 1/2), 6.07 eV for N on Ga (4+), 3.97 eV for N on Sc (2+), 4.02 eV for N on Ga (2+), 2.89 eV for interstitial N (+), 2.96 eV for Ga on N (+, spin 1/2), 3.16 eV for interstitial Ga (+), 4.31 eV for Sc on N (+, spin 1/2), 4.93 eV for N on Sc (+, spin 1/2) and 5.44 eV for N on Ga (+, spin 1/2). Where a defect costs more at a greater charge, by these energies it never takes that charge with the Fermi level in the gap. Around the N vacancy (3+), its 4 nearest Ga (at first 2.00 Å away) move by 0.4 to 0.7 Å outwards.", "n-type limit: −0.89 eV, counted from the conduction-band bottom into the gap, and so inside the band. Only with the Fermi level there would the Ga vacancy (3−) and the Sc vacancy (3−) cost nothing. This is with chemical potentials, counted from the elements at 0 K, of −3.05 eV for Sc, 0.00 eV for Ga and −1.31 eV for N, in equilibrium with elemental Ga, solid GaN from the Materials Project and solid ScN from the Materials Project.", "In that growth, with the Fermi level at the conduction-band bottom, the formation energies, in the order in which the acceptors would pin it, are 2.68 eV for the Ga vacancy (3−), 2.68 eV for the Sc vacancy (3−), 2.76 eV for the N vacancy (3−), 2.23 eV for the N vacancy (2−, spin 1/2), 2.79 eV for Ga on N (2−), 1.56 eV for the N vacancy (−), 4.75 eV for interstitial N (3−), 3.56 eV for the Sc vacancy (2−, spin 1/2), 7.17 eV for N on Ga (4−), 3.94 eV for the Ga vacancy (2−, spin 1/2), 8.43 eV for N on Sc (4−), 6.35 eV for N on Ga (3−, spin 1/2), 7.23 eV for N on Sc (3−, spin 1/2), 4.92 eV for interstitial N (2−, spin 1/2), 11.67 eV for Sc on N (4−), 3.15 eV for Ga on N (−, spin 1/2), 3.18 eV for interstitial N (−), 6.61 eV for N on Ga (2−), 10.38 eV for Sc on N (3−, spin 1/2), 7.25 eV for N on Sc (2−), 8.57 eV for Sc on N (2−), 6.42 eV for N on Ga (−, spin 1/2), 6.59 eV for N on Sc (−, spin 1/2) and 7.73 eV for Sc on N (−, spin 1/2). Where a defect costs more at a greater charge, by these energies it never takes that charge with the Fermi level in the gap. Around the Ga vacancy (3−), its 4 nearest N (at first 1.93 to 2.00 Å away) move by 0.2 to 0.5 Å outwards.", "HSE06 often falls short in a gap this wide. DD-RSH-CAM, a hybrid whose exact exchange follows the crystal's screening in r²SCAN, puts the band edges 3.7 eV apart, by our DFT code and without spin–orbit coupling. With its edges in place of HSE06's, the same defects would give a p-type limit of 1.18 eV and an n-type limit of −0.84 eV. In our tests on four oxides and nitrides, published n-type limits lay within about 0.2 eV of DD-RSH-CAM's, and three p-type ones between the two hybrids'.", "N on Sc (4+) and N on Sc (3+) are left out, since each doesn't hold that charge here, and takes electrons from the valence band or from distant atoms. N on Sc (6−), N on Sc (5−), N on Ga (6−), N on Ga (5−), Ga on N (4−), Ga on N (3−), Ga on Sc (2−) and Ga on Sc (−) are left out, since each doesn't hold that charge here, and gives electrons to the conduction band or to distant atoms. Whether a defect holds a charge was tested only in PBEsol or r²SCAN, so a state that is left out might be held with the Fermi level between r²SCAN's band edge and HSE06's. The n-type limit lies beyond r²SCAN's own band edge, so such a state could pin the Fermi level sooner. A hole or an electron in a wide orbital that is made of a band's own states is taken to move with that band's edge from r²SCAN to HSE06. The formation energies above include that change, which is 1.08 eV for N on Ga (4+). Far inside a band, a charge state that wasn't calculated can form first. So may one that the defect doesn't hold at the band's edge. Such a limit can therefore be too hopeful, by up to about 1 eV."]}, "run_times": {"this_property": ["Our DFT code, r²SCAN single point (8 atoms, 96 k-points): 5 s on 4 vCPUs (Intel Xeon 6975P-C).", "Our DFT code, HSE06 single point with band energies (8 atoms, 108 k-points, bands at 4 k-points): 42 s on 16 vCPUs (AMD EPYC).", "Our DFT code, r²SCAN single point with band energies (8 atoms, 225 k-points, bands at 4 k-points): 8 s on 4 vCPUs (AMD EPYC 9R45).", "Our DFT code, r²SCAN DFPT Γ-point phonons, permittivity and Born charges with their ground state (8 atoms, 160 k-points, further k-points of its own for the field's response): 17 s on 16 vCPUs (AMD EPYC).", "pydefect, finite-size charge corrections, 306 runs: 2 to 4 s each on 4 vCPUs, summing to 11 min.", "Our DFT code, r²SCAN DFPT permittivity and Born charges with their ground state (8 atoms, 160 k-points, further k-points of its own for the field's response): 51 s on 4 vCPUs (Intel Xeon 6975P-C).", "Our DFT code, RPA@r²SCAN dielectric matrix at one q-point with its ground state (8 atoms, 6 k-points, 870 empty bands, 150 eV screening cutoff): 11 s on 4 vCPUs (AMD EPYC).", "Our DFT code, DD-RSH-CAM single point (8 atoms, 108 k-points): 21 s on 16 vCPUs (AMD EPYC).", "Our DFT code, DD-RSH-CAM's screened stand-in single point with band energies (8 atoms, 108 k-points, bands at 4 k-points): 59 s on 16 vCPUs (AMD EPYC).", "Its runs, timed or not, include those on the perfect crystal, and any on an element, but not those behind its hull of competing phases."]}}